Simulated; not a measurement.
{"formula": "AgAuSn", "space_group": "R-3m", "property": "Mössbauer parameters", "of": {"nucleus": "119Sn"}, "method": {"name": "r²SCAN", "program": "dft", "known_error": "In our tests its isomer shifts missed 27 measured ones by 0.12 mm/s on average, and its splittings were typically a quarter off, and too large for tin(II)."}, "notes": ["The parameters are for atoms at rest. Velocities are for the γ ray of 23.87 keV. The splitting has the sign of eQVzz, for the excited level's tabulated quadrupole moment Q of −132 mb (Stone, IAEA, INDC(NDS)-0833, 2021).", "The isomer shift is against CaSnO₃ or SnO₂, from the density at the nucleus by a straight line that is fitted to the measured shifts of 27 sites. How well it ranks similar crystals hasn't been tested.", "Spin–orbit coupling is left out, which can move the gradients at and beside Au and Sn. In our tests it moved some heavy elements' by next to nothing, and Bi's in Bi₂Se₃ by over half."], "values": {"sites": {"Sn": {"isomer_shift_mm_per_s": 2.46, "quadrupole_splitting_mm_per_s": 0.04}}}, "structure": {"cell": {"a": 4.573, "c": 21.606}, "sites": [["Ag", "3a", 0, 0, 0], ["Ag", "3b", 0, 0, 0.5], ["Au", "6c", 0, 0, 0.1256], ["Sn", "6c", 0, 0, 0.2617]], "relaxed_in": "r²SCAN", "starting_structure": "a calculated one from the Alexandria database"}, "ground_state": {"method": "r²SCAN", "program": "dft", "energy_above_hull_meV_per_atom": 75, "magnetic_order": "none"}, "notes_on_the_results": {"notes": ["At Sn, a coarser mesh of k-points changes the quadrupole splitting by 0.03 mm/s.", "So its gradient, in 10²¹ V/m², isn't given as a value: Vzz = −0.47 along c (towards a neighbouring Au) and η = 0.", "By Löwdin's projections, Sn's valence shell holds 1.75 s and 2.81 p electrons, of which the p orbital along the axis of Vzz holds 0.94 electrons, and the two across it 0.94 each on average. These counts move charge from anions to cations, so they compare only between sites with like neighbours, and to about 0.03 electron. In our tests an imbalance of under 0.2 electron followed the gradient poorly. In a few test crystals an s electron was worth about +3.6 mm/s of shift, and a p electron −0.4."]}, "run_times": {"this_property": ["r²SCAN single point with electric field gradients (6 atoms, 2,916 k-points): 19 s on 16 vCPUs (Intel Xeon).", "r²SCAN single point with electric field gradients (6 atoms, 1,372 k-points): 33 s on 4 vCPUs (Intel Xeon).", "r²SCAN single point (6 atoms, 864 k-points): 48 s on 4 vCPUs (Intel Xeon).", "Together these used 10 vCPU-minutes."]}}